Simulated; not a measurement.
{"formula": "SrRhGa3", "space_group": "P6_3/mmc", "property": "Bader charges", "method": {"name": "r²SCAN, with Bader's analysis of the density", "program": "our DFT code", "known_error": "In our tests on over 100 crystals, our DFT code's and VASP's mean charges of an element differed by 0.01 e in the median, and by about 0.3 e at most, in perchlorates, where our DFT code's match a calculation with all the electrons."}, "notes": ["A Bader charge is not an oxidation state: in a salt it's usually smaller, and in an alloy it also counts how the atoms share the space.", "Our own script averages the atoms' charges, and gives any maximum of the density on a bond between two like atoms of a non-metal or metalloid to those atoms.", "Electrons between the atoms, as in an electride, count as an atom's unless the density has a maximum there."], "structure": {"cell": {"a": 6.361, "c": 5.694}, "sites": [["Sr", "2c", "1/3", "2/3", 0.25], ["Rh", "2a", 0, 0, 0], ["Ga", "6h", 0.8123, 0.6246, 0.25]], "relaxed_in": "r²SCAN", "starting_structure": "a calculated one from the Alexandria database"}, "values": {"mean_charges_e": {"Sr": 1.3, "Rh": -0.83, "Ga": -0.16}, "mean_basin_volumes_Å3": {"Sr": 18.3, "Rh": 20.0, "Ga": 20.5}}, "ground_state": {"method": "r²SCAN", "program": "our DFT code", "energy_above_hull_meV_per_atom": 120, "magnetic_order": "none"}, "run_times": {"this_property": ["Our DFT code, r²SCAN single point with Bader charges (10 atoms, 576 k-points): 43 s on 4 vCPUs (Intel Xeon)."]}}